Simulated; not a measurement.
{"formula": "MnNb2O6", "space_group": "Pbcn", "property": "electric field gradients and quadrupole couplings", "method": {"name": "r²SCAN+U (U = 1.7 eV on Mn)", "program": "dft", "known_error": "In our tests on 74 crystals, none a known magnet or with a U, 83 quadrupole couplings lay typically 10% from the measured ones, but small ones can be far off, and in four salts with nearly degenerate d orbitals Fe's Mössbauer splittings were mostly 1.6 to 3 times too large."}, "notes": ["The gradients are for atoms at rest. Vzz is the tensor's principal value of largest size. A coupling is the size of eQVzz/h, for the isotope's tabulated quadrupole moment Q (Stone, IAEA, INDC(NDS)-0833, 2021). A site's number counts its element's sites in the structure's order.", "The remaining notes are on the crystal's structure and ground state.", "In our tests on oxides of divalent Mn or Ni, the gap in r²SCAN with a U was mostly too narrow, by up to 1.8 eV.", "r²SCAN+U can choose the wrong magnetic order, or give one to a crystal that really has none."], "values": {"sites": {"Mn": {"Vzz_1e21_V_per_m2": 1.37, "asymmetry": 0.37, "isotope": "55Mn", "quadrupole_coupling_size_MHz": 10.9, "highest_NQR_line_MHz": 3.19}, "Nb": {"Vzz_1e21_V_per_m2": 6.87, "asymmetry": 0.23, "Vzz_axis": "at 40° to its shortest bond (to O)", "isotope": "93Nb", "quadrupole_coupling_size_MHz": 53.1, "highest_NQR_line_MHz": 8.82}, "O1": {"Vzz_1e21_V_per_m2": 1.67, "asymmetry": 0.43, "isotope": "17O", "quadrupole_coupling_size_MHz": 1.04, "highest_NQR_line_MHz": 0.301}, "O2": {"Vzz_1e21_V_per_m2": -2.53, "asymmetry": 0.72, "isotope": "17O", "quadrupole_coupling_size_MHz": 1.57, "highest_NQR_line_MHz": 0.435}, "O3": {"Vzz_1e21_V_per_m2": -3.1, "asymmetry": 0.59, "isotope": "17O", "quadrupole_coupling_size_MHz": 1.92, "highest_NQR_line_MHz": 0.543}}}, "structure": {"cell": {"a": 14.459, "b": 5.786, "c": 5.08}, "sites": [["Mn", "4c", 0, 0.1776, 0.25], ["Nb", "8d", 0.1621, 0.3181, 0.7584], ["O", "8d", 0.0817, 0.117, 0.9047], ["O", "8d", 0.0987, 0.4005, 0.4397], ["O", "8d", 0.2444, 0.3723, 0.0866]], "relaxed_in": "r²SCAN+U (U = 1.7 eV on Mn)", "starting_structure": "a measured one from the Crystallography Open Database"}, "ground_state": {"method": "r²SCAN+U", "program": "dft", "energy_above_hull_meV_per_atom": 0, "magnetic_order": "antiferromagnetic"}, "notes_on_the_results": {"notes": ["By Löwdin's projections, Nb's d orbitals hold 3.03 electrons, and dxy + dx²−y² − (dxz + dyz)/2 − dz² is +0.01, with z along the axis of Vzz. These counts move charge from anions to cations, so they compare only between sites with like neighbours, and to about 0.03 electron. A positive imbalance makes Vzz more positive, but uneven p orbitals, which aren't counted, often outweigh it.", "The gradients are those of the magnetic state, whose order, uneven filling of the orbitals or slight distortion can give a site a gradient or an asymmetry that the structure's symmetry forbids. Where it makes a site's atoms differ, the largest is given. Vzz runs from +1.62 to +1.67 at O1. An NQR line leaves out the hyperfine field of that order, which would split it."]}, "run_times": {"this_property": ["r²SCAN+U single point with electric field gradients (72 atoms, 48 k-points, spin-polarised): 2.5 min on 16 vCPUs (AMD EPYC).", "r²SCAN+U single point (72 atoms, 48 k-points, spin-polarised): 3.2 min on 16 vCPUs (AMD EPYC).", "Together these used 90 vCPU-minutes."]}}